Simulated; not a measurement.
{"formula": "Ba2Sr3As4", "space_group": "P2_1/c", "property": "point defect", "of": {"defect": "S on As's site", "site": ["As", "4e", 0.3954, 0.5349, 0.6785]}, "method": {"name": "r²SCAN+rVV10 supercell at one k-point, searched from several starting structures in PBEsol, corrected for its size, and set against HSE06's band edges", "program": "VASP 6.6.1, with our DFT code for the band edges and the permittivity, and pydefect 0.10.1 for the correction", "known_error": "Twenty donors' levels were 0.15 eV from measured ones on average, but the seven deeper than 0.1 eV were 0.4 off and the worst 1.4; formation energies were 0.5 eV off for Schottky and Frenkel pairs, nearly all in halides, and a like calculation of neutral oxygen vacancies was 0.8 eV off."}, "notes": ["Only the nearest neighbours are listed, so longer bonds may be left out."], "caution": "Some of these results are doubtful; see the notes after them.", "values": {"host_band_gap_eV": 1.29, "stable_charges": [1], "further_charges_may_be_stable": true, "transition_levels": [], "formation_energy_with_fermi_level_at_valence_band_top_eV": {"+1": -0.29}, "formation_energy_with_fermi_level_in_mid_gap_eV": 0.35, "growth_for_these_energies": {"favours_the_defect": "most", "chemical_potentials_from_elements_at_0_K_eV": {"S": -3.83, "As": -1.65}, "in_equilibrium_with": ["solid SrS from the Materials Project", "solid Ba₄As₂S (structure by analogy)", "solid BaSr₂As₂ (structure by analogy)"]}}, "structure": {"cell": {"a": 8.911, "b": 8.352, "c": 8.284, "beta": 114.13}, "sites": [["Ba", "4e", 0.3058, 0.1785, 0.4529], ["Sr", "2a", 0, 0, 0], ["Sr", "4e", 0.2854, 0.6516, 0.288], ["As", "4e", 0.003, 0.1085, 0.6097], ["As", "4e", 0.3954, 0.5349, 0.6785]], "relaxed_in": "r²SCAN+rVV10", "starting_structure": "a guess, made by putting other elements into another crystal's structure, and relaxing or resizing it with learned potentials"}, "ground_state": {"method": "r²SCAN+rVV10", "program": "our DFT code", "energy_above_hull_meV_per_atom": 0, "magnetic_order": "none"}, "notes_on_the_results": {"notes": ["Charges from +1 to −1 were calculated, in a supercell of 54 atoms whose images lie 11.8 Å apart. There, at one k-point, VASP relaxed ten defect structures with PBEsol, and then, with r²SCAN+rVV10, the best at each charge that the defect held. A relaxation stops, often at its first step in the second functional, once it is predicted to gain under 4 meV more in the first or 8 meV in the second, and that gain is counted. One that runs out of steps may have up to 50 meV left. The size correction (after Kumagai and Oba) uses a static permittivity of 18 to 21 by axis. Of two sites it is on the one that is lowest at a charge of +1, by 1.34 eV in PBEsol. Its other charges were started only there, and on another site its levels may differ.", "Aligned by the mean electrostatic potential, HSE06's valence-band top lies 0.22 eV below r²SCAN+rVV10's, and its conduction-band bottom 0.16 eV above r²SCAN+rVV10's, whose gap is 0.91 eV with the supercell's settings. Unless it is said below, a deep level stays put while those edges move, so its depth changes by that edge's shift.", "At a charge of +1, it has 4 Sr at 3.02 to 3.19 Å and 3 Ba at 3.20 to 3.47 Å, where As had 4 Sr at 3.06 to 3.23 Å and 3 Ba at 3.23 to 3.43 Å. At a charge of −1, it has 4 Sr at 3.02 to 3.19 Å and 3 Ba at 3.21 to 3.48 Å, where As had 4 Sr at 3.06 to 3.23 Å and 3 Ba at 3.23 to 3.43 Å.", "These further numbers aren't settled. A state at a charge of 0 isn't counted, since a carrier might trap itself more deeply. If it is counted, then by r²SCAN+rVV10's own states, at +1, 0 and −1, the metastable (+1/0) lies 0.50 eV below the conduction-band bottom.", "At a charge of −1, but for the move of the conduction-band bottom to HSE06's, electrons are bound hardly more deeply than in the perfect crystal, if at all, and may lie on the host. So that charge isn't counted. Whether a charge more negative than +1 is stable isn't known, since that turns on an energy that this method can't give.", "These numbers aren't settled, and are only for information. With the Fermi level at the valence-band top, the formation energy came out at 1.24 eV at a charge of −1. Counted from the valence-band top, the runs put the level (+1/−1) at 0.77 eV.", "With the Fermi level less than 0.29 eV above the valence-band top its energy is below zero, so it would form until it had pushed the Fermi level back.", "The remaining notes are on the crystal's structure and ground state.", "At its size, the gap in r²SCAN+rVV10 is typically 20 to 40% too narrow, by our tests, and can be under half the real one."]}, "run_times": {"this_property": ["Our DFT code, r²SCAN single point (18 atoms, 16 k-points): 13 s on 4 vCPUs (Intel Xeon).", "Our DFT code, r²SCAN single point (18 atoms, 72 k-points): 20 s on 16 vCPUs (Intel Xeon).", "Our DFT code, r²SCAN single point with band energies, 4 runs (18 atoms, 16 k-points): from 10 s (bands at 20 k-points) to 20 s (bands at 55 k-points) on 16 vCPUs (Intel Xeon), summing to 61 s.", "Our DFT code, r²SCAN single point with band energies, 3 runs (18 atoms): from 24 s (16 k-points, bands at 5 k-points) to 43 s (36 k-points, bands at 4 k-points) on 4 vCPUs (Intel Xeon), summing to 92 s.", "Our DFT code, HSE06 single point with band energies (18 atoms, 36 k-points, bands at 7 k-points): 10 min on 32 vCPUs (Intel Xeon).", "Our DFT code, r²SCAN DFPT Γ-point phonons, permittivity and Born charges with their ground state (18 atoms, 40 k-points, 192-point k-mesh for the field's response in a reduced basis): 27 min on 16 vCPUs (Intel Xeon).", "pydefect, finite-size charge corrections, 9 runs: 2 to 3 s each on 4 vCPUs (AMD EPYC), summing to 19 s.", "Its runs, timed or not, include those on the perfect crystal, and any on an element, but not those behind its hull of competing phases."]}}